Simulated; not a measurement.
{"formula": "Rb3NaAu2As2", "space_group": "Pm", "property": "electric field gradients and quadrupole couplings", "method": {"name": "r²SCAN+rVV10", "program": "dft", "known_error": "These runs use's own PAW data, which differ from the ground state's."}, "notes": ["The gradients are for atoms at rest. Vzz is the tensor's principal value of largest size. A coupling is the size of eQVzz/h, for the isotope's tabulated quadrupole moment Q (Stone, IAEA, INDC(NDS)-0833, 2021). A site's number counts its element's sites in the structure's order.", "Spin–orbit coupling is left out, which can move the gradients at and beside Au. In our tests it moved some heavy elements' by next to nothing, and Bi's in Bi₂Se₃ by over half."], "caution": "Some of these results are doubtful; see the notes after them.", "values": {"sites": {"Rb1": {"Vzz_1e21_V_per_m2": 3.39, "asymmetry": 0.98, "isotope": "87Rb", "quadrupole_coupling_size_MHz": 10.9, "highest_NQR_line_MHz": 6.28}, "Rb2": {"Vzz_1e21_V_per_m2": -2.26, "asymmetry": 0.24, "isotope": "87Rb", "quadrupole_coupling_size_MHz": 7.28, "highest_NQR_line_MHz": 3.68}, "Rb3": {"Vzz_1e21_V_per_m2": -3.81, "asymmetry": 0.55, "isotope": "87Rb", "quadrupole_coupling_size_MHz": 12.3, "highest_NQR_line_MHz": 6.45}, "Na": {"Vzz_1e21_V_per_m2": 0.57, "asymmetry": 0.99, "isotope": "23Na", "quadrupole_coupling_size_MHz": 1.42, "highest_NQR_line_MHz": 0.819}, "Au": {"Vzz_1e21_V_per_m2": -51.0, "asymmetry": 0.19, "Vzz_axis": "towards a neighbouring As", "isotope": "197Au", "quadrupole_coupling_size_MHz": 674, "highest_NQR_line_MHz": 339}, "As1": {"Vzz_1e21_V_per_m2": -12.7, "asymmetry": 0.29, "isotope": "75As", "quadrupole_coupling_size_MHz": 95.8, "highest_NQR_line_MHz": 48.6}, "As2": {"Vzz_1e21_V_per_m2": -4.78, "asymmetry": 0.96, "isotope": "75As", "quadrupole_coupling_size_MHz": 36.0, "highest_NQR_line_MHz": 20.6}}}, "structure": {"cell": {"a": 6.213, "b": 6.169, "c": 6.465, "beta": 105.22}, "sites": [["Rb", "1a", 0, 0, 0], ["Rb", "1a", 0.3586, 0, 0.6702], ["Rb", "1b", 0.0735, 0.5, 0.3434], ["Na", "1b", 0.6939, 0.5, 0.6483], ["Au", "2c", 0.5414, 0.2478, 0.1885], ["As", "1a", 0.7923, 0, 0.4506], ["As", "1b", 0.3265, 0.5, 0.9071]], "relaxed_in": "r²SCAN+rVV10", "starting_structure": "a calculated one from the Open Quantum Materials Database"}, "ground_state": {"method": "r²SCAN+rVV10", "program": "dft", "energy_above_hull_meV_per_atom": 33, "magnetic_order": "none"}, "notes_on_the_results": {"notes": ["By Löwdin's projections in the DFT code, Au's d orbitals hold 9.75 electrons, and dxy + dx²−y² − (dxz + dyz)/2 − dz² is +0.18, with z along the axis of Vzz. These counts move charge from anions to cations, so they compare only between sites with like neighbours, and to about 0.03 electron. A positive imbalance makes Vzz more positive, but uneven p orbitals, which aren't counted, often outweigh it.", "The gradient at Au is less sure than the known error says. Those of linear gold(I) were 11 to 38% too small, and those of square-planar gold(III) up to 1.9 mm/s off, most of all where the measured one is near zero.", "Where the asymmetry is near 1, Vzz's sign and axis say little.", "The remaining notes are on the crystal's structure and ground state.", "At its size, the gap in r²SCAN+rVV10 is typically 20 to 40% too narrow, by our tests, and can be under half the real one."]}, "run_times": {"this_property": ["r²SCAN+rVV10 single point with electric field gradients (8 atoms, 150 k-points): 19 s on 4 vCPUs (Intel Xeon).", "r²SCAN+rVV10 single point (8 atoms, 150 k-points): 55 s on 4 vCPUs (Intel Xeon).", "Together these used 4.9 vCPU-minutes."]}}